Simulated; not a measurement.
{"formula": "Tm4Zr3O12", "space_group": "P-1", "property": "effective masses", "method": {"name": "r²SCAN without spin–orbit coupling or phonons, as the bare bands' conductivity masses, averaged over each edge's carriers at 300 K", "program": "Our DFT code and BoltzTraP2 26.3.1", "known_error": "We have no test with 4f electrons in the core, and in our tests against HSE06 with spin–orbit coupling, r²SCAN's mean masses were 8% off for the electrons of 12 semiconductors and 13% off for the holes of nine, which were mostly too light."}, "notes": ["A carrier's mass is the harmonic mean over directions.", "The distance to the next band is the least at one k-point, among the states within 0.1 eV of the edge.", "Real 4f levels, which are left out, can lie within the gap, and then take the place of a band edge.", "Coordinates of k are in the reciprocal axes of the conventional cell.", "The remaining notes are on the crystal's structure and ground state.", "Tm is calculated as trivalent, with its 4f electrons held in the core, so their moment and levels are left out. Its PAW file is pslibrary's, regenerated with an added f projector that was set by agreement with VASP.", "Tm's empty 4f level may really lie below the conduction band, and narrow the gap.", "The gap in r²SCAN is usually too narrow, unless a real 4f level lies inside it."], "caution": "The crystal's structure or ground state is in some doubt; see the notes after the results.", "structure": {"cell": {"a": 6.259, "b": 6.296, "c": 6.446, "alpha": 99.84, "beta": 98.85, "gamma": 99.47}, "sites": [["Tm", "2i", 0.3057, 0.1352, 0.6107], ["Tm", "2i", 0.3889, 0.6989, 0.865], ["Zr", "1a", 0, 0, 0], ["Zr", "2i", 0.1506, 0.6045, 0.3267], ["O", "2i", 0.032, 0.677, 0.8908], ["O", "2i", 0.0796, 0.9192, 0.3106], ["O", "2i", 0.1741, 0.4292, 0.5747], ["O", "2i", 0.3162, 0.0689, 0.9399], ["O", "2i", 0.4162, 0.5819, 0.1783], ["O", "2i", 0.4155, 0.8137, 0.5679]], "relaxed_in": "r²SCAN", "starting_structure": "a calculated one from the Materials Project"}, "values": {"electron_mass_mₑ": 1.9, "electron_masses_by_direction_mₑ": {"at 13° from [011]": 1.3, "at 17° from [1−11]": 1.6, "at 18° from a": 6.0}, "electron_density_of_states_mass_mₑ": 2.2, "effective_density_of_conduction_states_at_300_K_per_cm3": 8.3e+19, "conduction_bottom_at": "zone-boundary point k = (0.5, 0, 0)", "distance_to_the_next_conduction_band_eV": 0.33, "hole_mass_mₑ": 3.0, "hole_masses_by_direction_mₑ": {"at 16° from a": 1.8, "at 16° from the normal to the ab plane": 3.5, "at 16° from b": 6.5}, "hole_density_of_states_mass_mₑ": 4.8, "effective_density_of_valence_states_at_300_K_per_cm3": 2.6e+20, "valence_top_at": "near k = (0.05, 0.33, −0.28)", "distance_to_the_next_valence_band_eV": 0.0}, "ground_state": {"method": "r²SCAN", "program": "our DFT code", "energy_above_hull_meV_per_atom": 0, "magnetic_order_without_4f_moments": "none"}, "notes_on_the_results": {"notes": ["The remaining notes are on the crystal's structure and ground state.", "Learned potentials relaxed some other structures of this formula and put them higher, and DFT didn't calculate them, so one may still be lower."]}, "run_times": {"this_property": ["Our DFT code, r²SCAN single point with band energies, 5 runs (19 atoms, 48 k-points): from 10 s (bands at 122 k-points) to 22 s (bands at 289 k-points) on 16 vCPUs, summing to 92 s.", "Our DFT code, r²SCAN single point with band energies (19 atoms, 48 k-points, bands at 1 k-point): 18 s on 4 vCPUs (Intel Xeon).", "BoltzTraP2, band interpolation and Boltzmann transport (19 atoms, 8 bands, 635 irreducible k-points): 12 s on 4 vCPUs (AMD EPYC).", "Together these used 27 vCPU-minutes."]}}